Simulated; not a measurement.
{"formula": "RbInTiF6", "space_group": "Cm", "property": "orbital make-up of the electronic states", "method": {"name": "r²SCAN+U (U = 1.4 eV on Ti), with Löwdin's projections of the states", "program": "our DFT code", "known_error": "In our tests on eleven compounds of Cr to Ni, VASP's U, which acts on other orbitals than our DFT code's, gave the d states 1 to 9 points more of the valence edge, in one made the lowest empty state another band's, and moved the d states' centre up by up to 0.4 eV and the anion's p down by up to 0.6 in the five where those were compared, while another choice of orbitals often changes a share by 10 to 60% of itself."}, "notes": ["Our DFT code projects the states on free atoms' orbitals, made orthogonal by Löwdin's method, and our own script averages over energy, so counts and shares are approximate.", "A shell's centre is the mean energy of the middle 80% of its filled states, over all its element's atoms, and its marks are the means around their 10% and 90% points. Its count includes its share of the bonds, so a formally empty shell has one too.", "What a shell has below the lowest energy that is counted, as in the 2s bands of N, O and F, is left out, so its count can be short.", "Energies are from the valence-band top, and states are counted down to −12 eV, or −17 for Rb 4p and In 5s. A shell may have gaps between its marks, so its centre is a mean and needn't be a level. Weight in a distant band can pull a mark far out, and the centre too.", "The U lowers the filled states of the shell that it acts on and raises the empty ones, so these figures depend on its size.", "The shares of the highest filled and the lowest empty state are means over any states that are degenerate with them. Those within 0.3 eV can differ, since a flatter band nearby can outweigh that state.", "The rest of the states lies in shells that aren't named, such as most elements' outer s, or in no orbital, as between the atoms. Most metals' empty p shells aren't projected on, so their neighbours' counts and shares take in part of that weight.", "These states are calculated without spin–orbit coupling, which would split In 5p and Rb 4p.", "The remaining notes are on the crystal's structure and ground state.", "In our tests on five chlorides and bromides, the gap in r²SCAN with a U was up to 1.5 eV too narrow. We have tested no fluoride, whose gap may be several eV too narrow."], "structure": {"cell": {"a": 9.881, "b": 6.216, "c": 4.866, "beta": 92.44}, "sites": [["Rb", "2a", 0, 0, 0], ["In", "2a", 0.3422, 0, 0.6293], ["Ti", "2a", 0.6522, 0, 0.3092], ["F", "2a", 0.5087, 0, 0.0335], ["F", "2a", 0.7888, 0, 0.5795], ["F", "4b", 0.0484, 0.2897, 0.4947], ["F", "4b", 0.2384, 0.2814, 0.1247]], "relaxed_in": "r²SCAN+U (U = 1.4 eV on Ti)", "starting_structure": "a calculated one from the Alexandria database"}, "values": {"filled_shells": {"Rb 4p": {"electrons_per_atom": 6.0, "centre_eV": -9.04, "lower_mark_eV": -9.1, "upper_mark_eV": -8.8}, "In 5s": {"electrons_per_atom": 1.8, "centre_eV": -0.73, "lower_mark_eV": -5.2, "upper_mark_eV": 0.0}, "In 5p": {"electrons_per_atom": 0.4, "centre_eV": -3.91, "lower_mark_eV": -6.5, "upper_mark_eV": -0.2}, "Ti 3d": {"electrons_per_atom": 1.7, "centre_eV": -5.09, "lower_mark_eV": -5.6, "upper_mark_eV": -4.3}, "F 2p": {"electrons_per_atom": 5.6, "centre_eV": -3.96, "lower_mark_eV": -5.3, "upper_mark_eV": -2.9}}, "shares_within_0.3_eV_of_the_valence_band_top_percent": {"In 5s": 74, "F 2p": 17, "In 5p": 4, "Ti 3d": 2, "the rest": 3}, "shares_within_0.3_eV_of_the_conduction_band_bottom_percent": {"Ti 3d": 82, "F 2p": 14, "In 5p": 1, "the rest": 3}, "shares_of_the_highest_filled_state_percent": {"In 5s": 77, "F 2p": 14, "In 5p": 3, "Ti 3d": 3, "the rest": 1}, "shares_of_the_lowest_empty_state_percent": {"Ti 3d": 82, "F 2p": 13, "In 5p": 2, "the rest": 3}}, "ground_state": {"method": "r²SCAN+U", "program": "our DFT code", "energy_above_hull_meV_per_atom": 23, "magnetic_order": "none"}, "notes_on_the_results": {"notes": ["The highest energy at which Rb 4p holds most of the states is −8.94 eV, and the next band begins 3.05 eV above that."]}, "run_times": {"this_property": ["Our DFT code, r²SCAN+U single point with density of states (9 atoms, 5×5×5 k-mesh, 1,452-point k-mesh for the density of states): 37 s on 16 vCPUs (Intel Xeon)."]}}